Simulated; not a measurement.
{"formula": "CoTi2O2(PO4)2", "space_group": "P2_1/c", "property": "surface energy and band edges", "of": {"face": "(1 0 -1)", "termination": "O, with O at 0.44 Å, O at 0.94 Å, half a plane of P at 1.07 Å, O at 1.81 Å, O at 2.05 Å and Ti at 2.50 Å beneath it as cut"}, "method": {"name": "r²SCAN+U (U = 2.3 eV on Co and 1.4 eV on Ti) on a slab, with HSE06 for the band edges that are marked so", "program": "dft", "known_error": "Magnets with a gap are untested, and on ten faces of other crystals ionisation energies were on average 0.8 eV too low in r²SCAN and 0.4 eV off in HSE06, and up to 1.7 and 1.1 too low. No slab in those tests had a U."}, "notes": ["The slab was started in the crystal's magnetic order, and no other was tried at the face.", "The band edges are the crystal's own, and leave out the face's states in the gap.", "The moments are sizes, for each element's outermost atoms, however deep those lie. Each is within a sphere whose radius is about 0.4 of its atom's shortest bond, so a change in that bond at the face changes the value by that alone.", "The cut isn't flat, but goes round some atoms.", "The cut breaks 10.9 Ti–O (1.91 to 2.16 Å) and 7.3 Co–O (2.08 Å) bonds per nm², for the two new faces together.", "The slab is bare and stoichiometric. A learned potential (PET-OMat) chose its cut and starting positions, from which r²SCAN+U relaxed it, with its middle held. A reconstruction may have been missed.", "The remaining notes are on the crystal's structure and ground state.", "In our tests on oxides, the gap in r²SCAN with a U missed measured ones by 0.5 eV on average, and was about as often too wide as too narrow.", "r²SCAN+U can choose the wrong magnetic order, or give one to a crystal that really has none."], "caution": "Some of these results are doubtful; see the notes after them.", "structure": {"cell": {"a": 7.364, "b": 7.393, "c": 7.298, "beta": 119.11}, "sites": [["Co", "2a", 0, 0, 0], ["Ti", "4e", 0.267, 0.2231, 0.791], ["P", "4e", 0.2463, 0.6239, 0.9963], ["O", "4e", 0.0574, 0.7495, 0.4081], ["O", "4e", 0.2235, 0.0027, 0.3182], ["O", "4e", 0.2327, 0.1629, 1.0039], ["O", "4e", 0.2576, 0.5111, 0.1775], ["O", "4e", 0.4411, 0.7401, 0.0746]], "relaxed_in": "r²SCAN+U (U = 2.3 eV on Co and 1.4 eV on Ti)", "starting_structure": "a calculated one from the Materials Project", "slab": {"atoms": 90, "thickness_A": 19.0, "surface_cell": {"a": 7.43, "b": 7.39, "gamma": 90.0}}}, "values": {"surface_energy_J_per_m2": 1.25, "ionisation_energy_eV": 8.93, "electron_affinity_eV": 5.81, "ionisation_energy_hse06_eV": 9.55, "electron_affinity_hse06_eV": 5.52, "gap_at_face_eV": 2.33, "filled_surface_states_above_valence_top_eV": 0.62, "empty_surface_states_below_conduction_bottom_eV": 0.18, "tensile_surface_stress_averaged_over_directions_N_per_m": 0.8, "outer_atoms_move_out_from_slab_middle_A": {"O": 0.25}, "moment_within_spheres_of_topmost_atoms_μB": {"Co": 2.46}, "their_moment_within_spheres_in_the_crystal_μB": {"Co": 2.63}}, "ground_state": {"method": "r²SCAN+U", "program": "dft", "energy_above_hull_meV_per_atom": 0, "magnetic_order": "ferromagnetic", "kind_of_order_is_decided_in_this_method": false}, "notes_on_the_results": {"notes": ["Relaxing forms new Ti–O bonds of 1.87 Å in place of severed ones.", "It moves O atoms by up to 2.5 Å, so the values are of a face that has rearranged, and may no longer end as it was cut.", "In HSE06 the crystal and the slab may have their open shells in different states, so its band edges are less sure.", "The surface stress isn't converged with thickness: a thinner slab gives 1.1 N/m.", "In the slab's middle, the orbitals that have a U started from the crystal's own filling. Near its faces they went on from a thinner slab's, which had started from that too. The free atoms were slightly shaken. Some or all of the outer Co ions ended in another filling than the crystal's. The outer ions' other fillings weren't searched, and one may lie lower.", "The remaining notes are on the crystal's structure and ground state.", "The magnetic order is undecided, since the lowest states are too close to rank with confidence."]}, "run_times": {"this_property": ["The learned potential PET-OMat, first guess at the structure, which DFT may not use (30 atoms): 17 s on 4 vCPUs (AMD EPYC).", "The learned potential PET-OMat, screening and relaxations of candidate slabs, 4 runs: from 2.6 min (at most 96 atoms, 1 face) to 11 min (at most 96 atoms, 10 faces) on 16 vCPUs (AMD EPYC), summing to 23 min.", "r²SCAN+U relaxation in a fixed cell, 8 runs (spin-polarised): from 33 s (30 atoms, 36 k-points, 6 steps) to 13 min (60 atoms, 9 k-points, cell with vacuum, 10 steps) on 16 vCPUs, summing to 36 min.", "r²SCAN+U single point, 10 runs (spin-polarised): from 15 s (30 atoms, 36 k-points) to 3.1 min (90 atoms, 9 k-points, cell with vacuum) on 16 vCPUs, summing to 8.7 min.", "r²SCAN+U single point with band energies, 3 runs (spin-polarised): from 21 s (30 atoms, 3×3×3 k-mesh, bands at 1 k-point) to 5.5 min (90 atoms, 9 k-points, bands at 20 k-points, cell with vacuum) on 16 vCPUs (Intel Xeon), summing to 11 min.", "r²SCAN+U single point with band energies (30 atoms, 20 k-points, bands at 1 k-point, spin-polarised): 31 s on 4 vCPUs (Intel Xeon).", "HSE06 single point with band energies (30 atoms, 20 k-points, bands at 1 k-point, spin-polarised): 97 s on 16 vCPUs (AMD EPYC).", "HSE06 single point, 2 runs (60 atoms, 4 k-points, spin-polarised, cell with vacuum): 2.0 to 2.9 h each on 16 vCPUs.", "Together these used 99 vCPU-hours.", "These runs were for 3 cuts of its faces together."]}}